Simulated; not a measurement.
{"formula": "Y5Fe2S2", "space_group": "Cmcm", "property": "relaxed structure and formation energy", "method": {"name": "r²SCAN", "program": "dft", "known_error": "On magnetic metals in our tests, it missed measured formation enthalpies by 0.08 eV per atom and volumes by 2% on average. Its competing phases and elements may have used any of our builds. Put on one zero, their energies agreed within 0.13 meV per atom in nine of ten, but about one magnetic run in fifty ended in another state."}, "notes": ["The hull is built from a list of measured and predicted phases of these elements, in the same method. Most of those were relaxed by a learned potential and then loosely by DFT, which in a few left the potential's cell as it was.", "In our tests the cohesive energies of 22 transition metals missed by 0.4 eV per atom on average, and a compound carries its elements' errors in proportion.", "The states at the Fermi level are averaged over about 0.1 eV.", "A label such as Y1 counts that element's sites, in the structure's order.", "Our list of phases has no other structure of this formula, so none was compared.", "r²SCAN can give a metal moments that are too large, or that the real one lacks, and can choose the wrong order."], "caution": "Some of these results are doubtful; see the notes after them.", "values": {"formation_energy_eV_per_atom": -0.862, "energy_above_hull_meV_per_atom": 154, "cohesive_energy_eV_per_atom": 4.84, "band_gap_eV": 0.0, "states_at_fermi_level_per_eV_per_atom": 0.56, "unenhanced_sommerfeld_coefficient_mJ_per_K2_per_mol_of_atoms": 1.32, "density_g_per_cm3": 5.18, "volume_Å3_per_atom": 22.08, "magnetic_order": "antiferromagnetic", "kind_of_order_is_decided_in_this_method": true, "net_moment_μB_per_formula_unit": 0.0, "dimensions_of_bonding": 3, "is_polar": false, "nearest_neighbours_Å": {"Fe–Fe": 2.31, "Y–S": 2.86, "Y–Fe": 2.89}, "neighbours": {"Y1": "2 Fe at 2.91 and 3.05 Å, 2 S at 3.08 Å and 10 Y (4 at 3.47, 4 at 3.51 and 2 at 3.75 Å)", "Y2": "3 S (2 at 2.86 and 1 at 2.97 Å), 3 Fe (2 at 2.93 and 1 at 3.08 Å) and 8 Y at 3.47 to 3.75 Å", "Y3": "3 Fe (2 at 2.89 and 1 at 2.95 Å), 4 S (2 at 3.00 and 2 at 3.16 Å) and 5 Y (1 at 3.40, 2 at 3.51 and 2 at 3.61 Å)", "Fe1": "2 Fe at 2.31 Å (109° apart) and 7 Y (4 at 2.93, 2 at 2.95 and 1 at 3.05 Å)", "Fe2": "2 Fe at 2.31 Å (109° apart) and 7 Y (4 at 2.89, 1 at 2.91 and 2 at 3.08 Å)", "S": "8 Y at 2.86 to 3.16 Å"}, "lowest_mixture_of_other_formulas": [{"formula": "Y6S5", "space_group": "C2/m", "share_of_atoms": 0.489, "formation_energy_eV_per_atom": -2.068, "structure_is_from": "Alexandria"}, {"formula": "Y6Fe23", "space_group": "Fm-3m", "share_of_atoms": 0.28, "formation_energy_eV_per_atom": -0.017, "structure_is_from": "the Materials Project"}, {"formula": "Y", "share_of_atoms": 0.231}], "energy_above_that_mixture_meV_per_atom": 154}, "structure": {"cell": {"a": 3.753, "b": 14.607, "c": 14.499}, "sites": [["Y", "4c", 0, 0.1015, 0.25], ["Y", "8f", 0, 0.2559, 0.6093], ["Y", "8f", 0, 0.4553, 0.1083], ["Fe", "4c", 0, 0.3102, 0.25], ["Fe", "4c", 0, 0.9022, 0.25], ["S", "8f", 0, 0.1141, 0.0377]], "relaxed_in": "r²SCAN", "before_relaxation": {"source": "a guess, made by putting other elements into another crystal's structure, and relaxing or resizing it with learned potentials", "space_group": "Cmcm", "cell": {"a": 3.805, "b": 14.393, "c": 14.51}, "sites": [["Y", "4c", 0, 0.101, 0.25], ["Y", "8f", 0, 0.2558, 0.6081], ["Y", "8f", 0, 0.4561, 0.1084], ["Fe", "4c", 0, 0.3096, 0.25], ["Fe", "4c", 0, 0.8981, 0.25], ["S", "8f", 0, 0.1124, 0.0394]]}}, "notes_on_the_results": {"notes": ["DFT reaches this structure both by itself and after a learned potential has taken the relaxation's first steps. No distortion of lower symmetry was looked for, except any that an order of spins or orbitals brings, so the crystal may be unstable against one.", "Through its 2 S, Y1 shares corners with 14 Y (Y–S–Y 68 to 139°). Through its 3 S, Y2 shares edges with 4 Y, and corners with 13 Y (Y–S–Y 71 to 153°). Through its 4 S, Y3 shares a face with 1 Y, edges with 6 Y, and corners with 12 Y (Y–S–Y 68 to 153°). That count leaves out Fe.", "The formation energy is relative to hcp Y (ferromagnetic in r²SCAN, unlike the real metal; the moments lower that metal by about 40 meV per Y atom), ferromagnetic bcc Fe and orthorhombic S₈.", "The relaxed crystal is itself among the listed phases, one built by analogy with a form of Y₅Fe₂Te₂.", "In its magnetic order, a distortion shifts atoms by up to 0.02 Å, which is averaged out in the structure that is given."]}, "run_times": {"relaxation_and_ground_state": ["The learned potential PET-OMat, first guess at the structure, which DFT may not use (18 atoms): 11 s on 4 vCPUs (AMD EPYC).", "r²SCAN single point, 2 runs (18 atoms, 24 k-points, spin-polarised): 52 to 56 s each on 4 vCPUs (Intel Xeon).", "r²SCAN single point, 23 runs: from 22 s (18 atoms, 225 k-points, light settings) to 6.6 min (36 atoms, 80 k-points, spin-polarised, light settings) on 16 vCPUs (Intel Xeon), summing to 32 min.", "r²SCAN relaxation, 4 runs: from 23 s (18 atoms, 48 k-points, spin-polarised, 2 steps) to 1.9 min (36 atoms, 48 k-points, spin-polarised, 6 steps) on 16 vCPUs (Intel Xeon), summing to 4.4 min.", "r²SCAN single point (18 atoms, 96 k-points, spin-polarised, light settings): 70 s on 16 vCPUs (Intel Xeon).", "r²SCAN single point with band energies (36 atoms, 150 k-points, bands at 106 k-points, spin-polarised): 5.0 min on 16 vCPUs (Intel Xeon).", "Together these used 11 vCPU-hours."]}}